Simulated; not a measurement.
{"formula": "CuGaBr4", "space_group": "P-42c", "property": "effective masses", "method": {"name": "r²SCAN+rVV10 without spin–orbit coupling or phonons, as the bare bands' conductivity masses, averaged over each edge's carriers at 300 K", "program": "The DFT code and BoltzTraP2 26.3.1", "known_error": "We have no test on bands as narrow as its holes', whose masses depend strongly on the functional, and whose real carriers often hop as small polarons, while in our tests the electrons' masses of 12 semiconductors were 8% off HSE06's."}, "notes": ["A carrier's mass is the harmonic mean over directions.", "The distance to the next band is the least at one k-point, among the states within 0.1 eV of the edge.", "The remaining notes are on the crystal's structure and ground state.", "r²SCAN+rVV10 puts Cu's and Ag's filled d levels too high, so such a compound's gap is typically 1 to 2 eV too narrow, and can close."], "caution": "Some of these results are doubtful; see the notes after them.", "values": {"electron_mass_mₑ": 0.43, "electron_masses_by_direction_mₑ": {"in the ab plane": 0.42, "along c": 0.45}, "electron_density_of_states_mass_mₑ": 0.41, "effective_density_of_conduction_states_at_300_K_per_cm3": 6.5e+18, "conduction_bottom_at": "Γ", "distance_to_the_next_conduction_band_eV": 0.51, "hole_mass_mₑ": 5.5, "hole_masses_by_direction_mₑ": {"in the ab plane": 7.0, "along c": 3.9}, "hole_density_of_states_mass_mₑ": 5.3, "effective_density_of_valence_states_at_300_K_per_cm3": 3e+20, "valence_top_at": "M", "distance_to_the_next_valence_band_eV": 0.0}, "structure": {"cell": {"a": 5.607, "c": 10.654}, "sites": [["Cu", "2e", 0, 0, 0], ["Ga", "2b", 0.5, 0, 0.25], ["Br", "8n", 0.2506, 0.2617, 0.6251]], "relaxed_in": "r²SCAN+rVV10", "starting_structure": "a calculated one from the Materials Project"}, "ground_state": {"method": "r²SCAN+rVV10", "program": "dft", "energy_above_hull_meV_per_atom": 0, "magnetic_order": "none"}, "notes_on_the_results": {"notes": ["HSE06 puts the valence top at Γ, so the holes' masses may differ from these."]}, "run_times": {"this_property": ["r²SCAN+rVV10 single point with band energies, 2 runs (12 atoms, 36 k-points): 14 s (bands at 3 k-points) and 29 s (bands at 30 k-points) on 4 vCPUs (Intel Xeon).", "r²SCAN+rVV10 single point with band energies, 4 runs (12 atoms, 36 k-points): from 25 s to 42 s (both of those: bands at 320 k-points) on 16 vCPUs (Intel Xeon), summing to 2.0 min.", "BoltzTraP2, band interpolation and Boltzmann transport (12 atoms, 9 bands, 262 irreducible k-points): 14 s on 4 vCPUs (AMD EPYC).", "Together these used 36 vCPU-minutes."]}}